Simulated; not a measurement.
{"material": "amorphous P₁₅Ge₅Te₄₅Se₃₅", "nominal_atomic_percent": {"Ge": 5.0, "P": 15.0, "Se": 35.0, "Te": 45.0}, "how_its_cells_were_made": "A learned potential (a NEP) cooled 6 melts of about 100 atoms (starting temperature 1200 K) at 0.7 K/ps, under 0.3 GPa, and another, PET-MAD, annealed them. VASP, in r²SCAN+rVV10 without spin, then relaxed each glass's atoms and volume at 0 K. The melts were cooled under a load, which was chosen to bring six trial glasses near their measured densities. So fast a quench leaves more disorder than a real glass has, and the composition may really crystallise or unmix.", "cells": 6, "density": {"method": "The volume that VASP's r²SCAN+rVV10 gave after the learned potential's quench.", "known_error": "It was about 4% under the measured density in 32 chalcogenide glasses and films.", "g_per_cm3": 4.82}, "thermal_conductivity": {"method": "Calculated by the harmonic theory of Allen and Feldman, in r²SCAN+rVV10 without spin, by our plane-wave PAW DFT code. That relaxed each cell's atoms again at its volume, to 0.003 eV/Å, and found its force constants by perturbation theory, at 300 eV and Γ. They were interpolated to 4×4×4 wavevectors, with the long-ranged forces of the Born charges. Those forces are left out in cells 1, 3 and 6, and the levels there are smeared by 0.05 eV. A mode's diffusivity sums its couplings to the others by the heat flux, and we gave that sum's delta function a Gaussian's standard deviation of 0.32 to 0.34 meV, which is four spacings of the lower half of the modes. The modes have Bose–Einstein statistics, and the structure is frozen at every temperature. Anharmonicity, the long free paths of sound waves, any electrons' heat and a film's interfaces are left out.", "known_error": "It usually reads low, and it failed its check on changes. For about 35 chalcogenide glasses and films at room temperature, it gave a median of about 0.75 of the measured value, and 0.6 to 1.15 for eight in ten. Most bulk selenides read about 0.7, as did Ge₂Sb₂Te₅, the best-measured film, while one laboratory's films and two Te-rich glasses mostly read high. It followed the changes among bulk Ge–Ga–Se glasses, but among like tellurides it did worse than assuming none. Other temperatures are unchecked, and many such glasses soften or crystallise below 600 K.", "numerical_tests": "In tests on about ten chalcogenide cells, another k-point moved the value at 300 K by up to 4%, and the recommended 500 eV by about 1% at most. Leaving out the Born charges' forces lowered it by 2 to 6%. VASP's force constants, with our own sum, gave 7% more in one cell. Twice the atoms moved GeSe₂'s by −1 ± 3%.", "cautions": ["Some of these results are doubtful; see the notes after them."], "at_300_k_w_per_m_k": 0.135, "its_standard_error_over_the_cells": 0.003, "by_cell_at_300_k_w_per_m_k": {"1": 0.142, "2": 0.129, "3": 0.141, "4": 0.139, "5": 0.127, "6": 0.132}, "thermal_diffusivity_at_300_k_mm2_per_s": 0.11, "by_temperature_w_per_m_k": {"100 K": 0.127, "150 K": 0.132, "200 K": 0.133, "250 K": 0.134, "300 K": 0.135, "400 K": 0.135, "500 K": 0.136, "600 K": 0.136}, "notes_on_the_results": {"cautions": ["In cells 1, 2, 4 and 6, some interpolated modes away from Γ are imaginary, and are left out.", "Cell 1: Its response to a field was very uneven, or off by over 10% by the program's estimate, so it was run again without the field.", "Cell 5: It had an imaginary mode of 5.3 cm⁻¹ at Γ, and was pushed along that and relaxed again.", "Cell 6: Its response to a field was very uneven, or off by over 10% by the program's estimate, so it was run again without the field."]}}, "minimum_thermal_conductivity": {"method": "Cahill and Pohl's formula, for comparison, with the speeds of sound from Voigt's averages of VASP's r²SCAN+rVV10 elastic constants. For those a learned potential proposed how the ions follow a strain.", "known_error": "It reads high. For about 35 chalcogenides, the value at 300 K was a median 1.3 times the measured one, and 1.1 to 2.1 for eight in ten. Such cells' Young's moduli average about 14% under the measured ones, so the speeds are probably a little low.", "longitudinal_and_transverse_speeds_km_per_s": [2.23, 1.19], "at_300_k_w_per_m_k": 0.25, "at_high_temperature_w_per_m_k": 0.25}, "thermodynamics": {"method": "Our harmonic sums over the same r²SCAN+rVV10 modes of our DFT code, at constant volume.", "known_error": "They weren't checked against measurements. They leave out anharmonicity, expansion, the glass transition and the configurational entropy.", "heat_capacity_j_per_g_k": {"100 K": 0.194, "150 K": 0.224, "200 K": 0.239, "250 K": 0.248, "300 K": 0.253, "400 K": 0.259, "500 K": 0.262, "600 K": 0.263}, "vibrational_entropy_at_300_k_j_per_k_and_mole_of_atoms": 44.2, "zero_point_energy_mev_per_atom": 25.2}, "vibrations": {"method": "Our sums over the same harmonic r²SCAN+rVV10 modes and Allen–Feldman diffusivities of our DFT code, with the cells pooled. A participation ratio is 1 where all atoms share a mode's energy equally.", "known_error": "They weren't checked against measurements. In four cells of various glasses, VASP's wavenumbers agreed within about 5 cm⁻¹ (root mean square). So small a cell describes the lowest band poorly, and overstates a localised mode's participation ratio.", "columns": ["per cent of the modes", "their mean diffusivity in mm²/s", "per cent of the conductivity at 300 K", "their mean participation ratio at Γ", "per cent of the infrared intensity at Γ, by the Born charges of cells 2, 4 and 5"], "by_wavenumber_per_cm": {"0 to 50": [20.9, 0.272, 54.2, 0.42, 6.0], "50 to 100": [29.2, 0.13, 35.9, 0.38, 16.7], "100 to 150": [16.0, 0.048, 7.1, 0.2, 19.7], "150 to 200": [12.4, 0.019, 2.1, 0.1, 12.6], "200 to 250": [4.7, 0.003, 0.1, 0.04, 5.0], "250 to 300": [5.7, 0.006, 0.3, 0.05, 16.1], "300 to 350": [5.1, 0.005, 0.2, 0.04, 9.7], "350 to 400": [4.0, 0.003, 0.1, 0.03, 6.1], "400 to 450": [1.6, 0.001, 0.0, 0.02, 6.0], "450 to 500": [0.4, 0.0, 0.0, 0.02, 2.2]}}, "dielectric_response": {"method": "Perturbation theory in r²SCAN+rVV10 by our DFT code, on one shifted k-point, with the ions' part from the harmonic modes at Γ. One soft mode can dominate that part in a cell, so these are medians over cells 2, 4 and 5.", "known_error": "These weren't checked against measurements, and defect levels in a quenched cell's gap can inflate them. In 99 chalcogenide cells the electronic constant was a median 6% above that of a method in VASP, and the static one 9%. In cells 2, 4 and 5, the program warned that the k-points may be too few for this response.", "electronic_dielectric_constant": 12.8, "static_dielectric_constant": 23.8, "mean_born_charges_e": {"Ge": 2.63, "P": 1.08, "Se": -1.34, "Te": 0.43}}, "run_times": ["r²SCAN+rVV10 relaxation, perturbation theory with a field and Allen–Feldman sums in our DFT code, 5 runs (97 to 103 atoms): 1,129 to 3,213 s each on 16 vCPUs (AMD EPYC).", "r²SCAN+rVV10 relaxation, perturbation theory and Allen–Feldman sums in our DFT code, 3 runs (97 to 103 atoms): 888 to 2,576 s each on 16 vCPUs (AMD EPYC, Intel Xeon)."]}